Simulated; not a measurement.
{"formula": "LaY3Se6", "space_group": "P2_1/m", "property": "lattice thermal conductivity", "of": {"temperature_K": 300}, "method": {"name": "the phonons' Boltzmann equation with three-phonon, four-phonon and isotope scattering, and wave-like tunnelling between branches, on forces from r²SCAN+rVV10", "program": "The DFT code, phono3py 4.13 and FourPhonon 1.3, with our own scripts for the force constants", "known_error": "In our test of r²SCAN near 300 K on 44 crystals that are bonded in three dimensions, it lay typically 13% above single crystals' measured values and 50% above polycrystals', and one in ten was off by a factor of 2."}, "notes": ["The crystal is taken as perfectly ordered, and any mixing of its elements on one kind of site, as in a solid solution, would usually lower the conductivity, and greatly if their masses differ widely.", "The conductivity is a mean over directions, for the perfect lattice as it is at 0 K, whether or not that survives to this temperature.", "The force constants were fitted to the forces in 70 randomly displaced supercells, with Born charges found by perturbation theory with r²SCAN.", "The strongest bonds set the cubic forces' share, which says little of a loosely held atom.", "The carriers' medians are weighted by the heat that each mode carries, and that of the free path needn't be the product of the other two. These medians follow whichever modes still carry the heat, so more scattering can raise them.", "Branches are counted from the lowest at each wavevector.", "The phonons' mesh has 325 wavevectors, and a listed mode's share of the heat is that of all its equivalent wavevectors together. The modes nearest Γ also stand for the longer waves that the mesh misses, so their shares, and those of the lowest frequencies, depend on the mesh.", "Tunnelling between branches is in the conductivity, and is left out of the shares of the heat and of the medians.", "An element's sites are numbered in the order in which the structure lists them.", "Wavevectors q are in the reciprocal axes of the conventional cell."], "caution": "The crystal's structure or ground state is in some doubt; see the notes after the results.", "values": {"conductivity_W_per_m_K": 2.6, "conductivity_by_axis_W_per_m_K": {"a": 1.9, "b": 3.5, "c": 2.4}, "isotopically_pure_conductivity_W_per_m_K": 2.6, "conductivity_in_100_nm_grains_W_per_m_K": 1.9, "conductivity_by_axis_within_one_100_nm_grain_W_per_m_K": {"a": 1.4, "b": 2.7, "c": 1.7}, "frequency_below_which_heat_is_carried_in_100_nm_grains_cm-1": {"50%": 58, "90%": 131}, "percent_of_heat_by_the_lowest_three_branches_in_100_nm_grains": 44, "lattice_thermal_diffusivity_mm2_per_s": 1.7, "isochoric_heat_capacity_MJ_per_m3_K": 1.48, "heat_carriers": {"median_free_path_nm": 22, "median_speed_km_per_s": 2.1, "median_lifetime_ps": 11, "percent_of_heat_capacity_that_carries_half_the_heat": 1.4}, "frequency_below_which_heat_is_carried_cm-1": {"50%": 45, "90%": 114}, "percent_of_heat_by_frequency_cm-1": {"0 to 20": 11, "20 to 40": 33, "40 to 60": 20, "60 to 80": 13, "80 to 100": 10, "100 to 120": 5, "120 to 140": 3, "140 to 160": 2, "over 160": 5}, "percent_of_heat_by_branch": {"1": 17, "2": 20, "3": 20, "4": 4, "5": 3, "6": 4, "7 to 60": 32}, "modes_that_carry_the_most_heat": [{"branch": 3, "at": "q = (0, 1/13, 0)", "equivalent_wavevectors": 2, "frequency_cm-1": 28, "speed_km_per_s": 4.4, "lifetime_ps": 42, "percent_of_heat": 3.2}, {"branch": 3, "at": "q = (0, 0, 1/5)", "equivalent_wavevectors": 2, "frequency_cm-1": 27, "speed_km_per_s": 4.6, "lifetime_ps": 39, "percent_of_heat": 2.9}, {"branch": 3, "at": "q = (0, 1/13, 1/5)", "equivalent_wavevectors": 4, "frequency_cm-1": 38, "speed_km_per_s": 4.3, "lifetime_ps": 21, "percent_of_heat": 2.4}, {"branch": 3, "at": "q = (1/5, 0, 0)", "equivalent_wavevectors": 2, "frequency_cm-1": 27, "speed_km_per_s": 4.2, "lifetime_ps": 35, "percent_of_heat": 2.2}, {"branch": 1, "at": "q = (0, 0, 1/5)", "equivalent_wavevectors": 2, "frequency_cm-1": 14, "speed_km_per_s": 2.5, "lifetime_ps": 84, "percent_of_heat": 1.8}, {"branch": 3, "at": "q = (1/5, 1/13, −1/5)", "equivalent_wavevectors": 4, "frequency_cm-1": 40, "speed_km_per_s": 4.2, "lifetime_ps": 15, "percent_of_heat": 1.6}, {"branch": 3, "at": "q = (1/5, 1/13, 0)", "equivalent_wavevectors": 4, "frequency_cm-1": 35, "speed_km_per_s": 3.8, "lifetime_ps": 16, "percent_of_heat": 1.5}, {"branch": 2, "at": "q = (0, 1/13, 1/5)", "equivalent_wavevectors": 4, "frequency_cm-1": 22, "speed_km_per_s": 2.5, "lifetime_ps": 38, "percent_of_heat": 1.5}], "heat_capacity_weighted_anharmonic_linewidth_percent_of_frequency": 1.2, "cubic_forces_at_classical_thermal_displacements_percent_of_harmonic": 18, "four_phonon_percent_of_heat_carrying_phonons_scattering": 5, "tunnelling_percent_of_conductivity": 9}, "structure": {"cell": {"a": 11.585, "b": 4.147, "c": 11.878, "beta": 109.15}, "sites": [["La", "2e", 0.0496, 0.25, 0.196], ["Y", "2e", 0.1597, 0.25, 0.5868], ["Y", "2e", 0.4422, 0.25, 0.3339], ["Y", "2e", 0.6799, 0.25, 1], ["Se", "2e", 0.1195, 0.25, 0.9646], ["Se", "2e", 0.3917, 0.25, 0.5567], ["Se", "2e", 0.4813, 0.25, 0.1141], ["Se", "2e", 0.7342, 0.25, 0.7712], ["Se", "2e", 0.8024, 0.25, 0.2501], ["Se", "2e", 0.9163, 0.25, 0.5931]], "relaxed_in": "r²SCAN+rVV10", "starting_structure": "a calculated one from the Alexandria database"}, "ground_state": {"method": "r²SCAN+rVV10", "program": "dft", "energy_above_hull_meV_per_atom": 0, "magnetic_order": "none"}, "notes_on_the_results": {"notes": ["The conductivity would be 5% higher without four-phonon scattering, and 1% lower in the relaxation-time approximation.", "Our own correction for the longest sound waves, which phono3py's mesh samples poorly, gives 12% of the conductivity.", "The grains' walls are taken to scatter every phonon. The conductivity in grains includes 0.23 W/(m K) of tunnelling, which was calculated again with the walls' scattering added to the modes' widths. The values by axis within one grain include tunnelling.", "Tunnelling isn't calculated again for the mean values without four-phonon scattering and with one isotope of each element, but is held at 0.23 W/(m K).", "By the fitted force constants, the lowest optical mode at Γ is 42 cm⁻¹, moving the atoms mostly along b, with 55% of its kinetic energy on Se (18% on Se5 and 15% on Se3) and 43% on Y (23% on Y1 and 13% on Y3); and the lowest mode of the waves that double the cell, at q = (1/2, 0, 0), is 25 cm⁻¹, moving the atoms mostly along b, with 52% of its kinetic energy on Se (21% on Se5 and 18% on Se6), 28% on Y (24% on Y1) and 20% on La. Under 40 cm⁻¹ the fit can be off by tens of cm⁻¹, and can hide a weak instability. A mode can be low because its atoms are heavy, so these shares needn't show which atom is held most loosely.", "A separate calculation of its harmonic spectrum, by frozen waves, found no imaginary mode at its own wavevectors.", "The remaining notes are on the crystal's structure and ground state.", "At its size, the gap in r²SCAN+rVV10 is typically 20 to 40% too narrow, by our tests, and can be under half the real one."]}, "run_times": {"this_property": ["Drawing of randomly displaced supercells: 1 s on 4 vCPUs (Intel Xeon).", "r²SCAN+rVV10 single point, 74 runs: from 13 s (60 atoms, 4 k-points) to 2.7 min (100 atoms, 2×2×2 k-mesh) on 16 vCPUs, summing to 56 min.", "r²SCAN DFPT permittivity and Born charges with their ground state (20 atoms, 48 k-points, further k-points of its own for the field's response): 5.7 min on 16 vCPUs (Intel Xeon).", "phono3py and FourPhonon, phonon Boltzmann transport with three-phonon scattering and randomly sampled four-phonon processes, after a fit of force constants to given forces (20 atoms, 325 three-phonon q-points): 9.2 min on 16 vCPUs (AMD EPYC).", "Together these used 19 vCPU-hours."]}}